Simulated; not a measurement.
{"formula": "Fe3V2Sb(PO4)6", "space_group": "R3", "property": "relaxed structure and formation energy", "method": {"name": "r²SCAN+U (U = 2.5 eV on Fe and 1 eV on V)", "program": "dft", "known_error": "On oxides and halides with a U in our tests, it missed measured formation enthalpies by 0.03 eV per atom and volumes by 1% on average. Its competing phases and elements may have used any of our builds. Put on one zero, their energies agreed within 0.13 meV per atom in nine of ten, but about one magnetic run in fifty ended in another state."}, "notes": ["A learned potential took the relaxation's first steps, and DFT finished it. No distortion of lower symmetry was looked for, except any that an order of spins or orbitals brings, so the crystal may be unstable against one.", "The values with spin–orbit coupling rest on a further run, with no atom moved and the spins started along c. All the others leave it out.", "The hull is built from a list of measured and predicted phases of these elements, in the same method. Most of those were relaxed by a learned potential and then loosely by DFT, which in a few left the potential's cell as it was.", "The energies of the metals with a U, and of O₂, F₂ and Cl₂, each have a shift that is fitted to measured formation enthalpies.", "A label such as Fe1 counts that element's sites, in the structure's order.", "The formation energy is relative to Fe's fitted energy, V's fitted energy, rhombohedral Sb, black P (measured enthalpies usually start from red P or else from white P, which lies higher) and O₂'s fitted energy.", "In our tests on oxides, the gap in r²SCAN with a U missed measured ones by 0.5 eV on average, and was about as often too wide as too narrow.", "r²SCAN+U can choose the wrong magnetic order, or give one to a crystal that really has none."], "values": {"formation_energy_eV_per_atom": -2.246, "energy_above_hull_meV_per_atom": 65, "band_gap_eV": 0.91, "gap_is_direct": true, "least_direct_gap_eV": 0.91, "density_g_per_cm3": 3.61, "volume_Å3_per_atom": 12.28, "magnetic_order": "ferrimagnetic", "kind_of_order_is_decided_in_this_method": true, "net_moment_μB_per_formula_unit": 5.0, "formation_energy_with_spin_orbit_eV_per_atom": -2.245, "band_gap_with_spin_orbit_eV": 0.88, "dimensions_of_bonding": 3, "is_polar": true, "nearest_neighbours_Å": {"P–O": 1.5, "Fe–O": 1.93, "Sb–O": 1.93, "V–O": 2.14}, "neighbours": {"Fe1, Fe2 and Fe3": "6 O at 1.93 to 2.07 Å [FeO₆ octahedron, angles 77 to 99°]", "V1 and V2": "6 O at 2.14 to 2.25 Å", "Sb": "6 O (3 at 1.93 and 3 at 2.01 Å) [SbO₆ octahedron, angles 79 to 99°]", "P1 and P2": "4 O at 1.50 to 1.61 Å", "O1": "1 P at 1.61 Å, 1 Sb at 2.01 Å (P–O–Sb 132°) and 1 V at 2.25 Å", "O2, O7 and O8": "1 P at 1.53 to 1.54 Å, 1 Fe at 2.06 to 2.07 Å and 1 V at 2.14 to 2.18 Å", "O3, O5 and O6": "1 P at 1.50 to 1.51 Å and 1 Fe at 1.93 to 1.95 Å (P–O–Fe 151 to 156°)", "O4": "1 P at 1.57 Å and 1 Sb at 1.93 Å (P–O–Sb 152°)"}, "shortest_distances_of_other_pairs_Å": {"Fe–V": 2.91, "V–Sb": 3.08}, "lowest_mixture_of_other_formulas": [{"formula": "Fe7(PO4)6", "space_group": "P-1", "share_of_atoms": 0.411, "formation_energy_eV_per_atom": -2.199, "structure_is_from": "the Materials Project"}, {"formula": "VPO4", "space_group": "Cmcm", "share_of_atoms": 0.333, "formation_energy_eV_per_atom": -2.574, "structure_is_from": "the Materials Project"}, {"formula": "FeSb3(PO4)6", "space_group": "R3", "share_of_atoms": 0.189, "formation_energy_eV_per_atom": -2.158, "structure_is_from": "Alexandria"}, {"formula": "SbPO4", "space_group": "P2_1/m", "share_of_atoms": 0.067, "formation_energy_eV_per_atom": -2.124, "structure_is_from": "the Materials Project"}], "energy_above_that_mixture_meV_per_atom": 65}, "structure": {"cell": {"a": 8.585, "c": 20.775}, "sites": [["Fe", "3a", 0, 0, 0], ["Fe", "3a", 0, 0, 0.2112], ["Fe", "3a", 0, 0, 0.4983], ["V", "3a", 0, 0, 0.3554], ["V", "3a", 0, 0, 0.8601], ["Sb", "3a", 0, 0, 0.7119], ["P", "9b", 0.0025, 0.2938, 0.1046], ["P", "9b", 0.0387, 0.6696, 0.2706], ["O", "9b", 0.0157, 0.1781, 0.7778], ["O", "9b", 0.0173, 0.8349, 0.2802], ["O", "9b", 0.1359, 0.4662, 0.8326], ["O", "9b", 0.1367, 0.6662, 0.3337], ["O", "9b", 0.1412, 0.4645, 0.7107], ["O", "9b", 0.1455, 0.678, 0.2122], ["O", "9b", 0.1645, 0.4844, 0.0977], ["O", "9b", 0.1675, 0.6871, 0.599]], "relaxed_in": "r²SCAN+U (U = 2.5 eV on Fe and 1 eV on V)", "before_relaxation": {"source": "a calculated one from the Materials Project", "space_group": "R3", "cell": {"a": 8.655, "c": 21.123}, "sites": [["Fe", "3a", 0, 0, 0], ["Fe", "3a", 0, 0, 0.2104], ["Fe", "3a", 0, 0, 0.4986], ["V", "3a", 0, 0, 0.3535], ["V", "3a", 0, 0, 0.8589], ["Sb", "3a", 0, 0, 0.7113], ["P", "9b", 0.0038, 0.2941, 0.1042], ["P", "9b", 0.0393, 0.6688, 0.2698], ["O", "9b", 0.0166, 0.179, 0.7774], ["O", "9b", 0.0193, 0.8355, 0.2778], ["O", "9b", 0.1359, 0.467, 0.8317], ["O", "9b", 0.1356, 0.6676, 0.3332], ["O", "9b", 0.1376, 0.4661, 0.7105], ["O", "9b", 0.1455, 0.6751, 0.2123], ["O", "9b", 0.1646, 0.4859, 0.0984], ["O", "9b", 0.1687, 0.6889, 0.5987]]}}, "notes_on_the_results": {"notes": ["Through its 6 O, each Fe shares a face with 1 V, and corners with 6 P. Through its 6 O, V1 shares faces with 2 Fe, and corners with 6 P. Through its 6 O, V2 shares faces with 1 Fe and 1 Sb, and corners with 6 P. Through its 6 O, Sb shares a face with 1 V, and corners with 6 P. Through its 4 O, each P shares corners with 3 Fe, 2 V and 1 Sb.", "No other structure of this formula was found to lie lower.", "Occupations of the d shells' natural orbitals, out of 1 for each spin, with U = 2.5 eV on Fe and 1 eV on V: Fe1, majority 1.00, 0.99 × 4 and minority 0.21 × 2, 0.10 × 3; Fe2, majority 1.00, 0.99 × 4 and minority 0.21 × 2, 0.11 × 2, 0.09; Fe3, majority 1.00, 0.99 × 4 and minority 0.21 × 2, 0.10 × 3; V1, majority 0.98 × 2, 0.92, 0.13 × 2 and minority 0.11 × 2, 0.03 × 3. Other sites are left out.", "The band gap is direct, at a point near k = (0.26, 0.37, 0.89). Both edges of the gap belong to the minority spin. The valence bands are as high at the zone-boundary point k = (0.5, 0, 0.5), to within 0.01 eV. The conduction bands are as low at Γ, to within 0.01 eV. Here k is in the reciprocal axes of the conventional cell."]}, "run_times": {"relaxation_and_ground_state": ["The learned potential PET-OMat, first guess at the structure, which DFT may not use (36 atoms): 15 s on 4 vCPUs (AMD EPYC).", "r²SCAN+U single point, 52 runs (spin-polarised): from 7 s (36 atoms, 3×3×3 k-mesh, light settings) to 2.7 min (72 atoms, 54 k-points) on 16 vCPUs (AMD EPYC), summing to 19 min.", "r²SCAN+U relaxation, 3 runs (spin-polarised): from 41 s (36 atoms, 50 k-points, 6 steps) to 1.8 min (72 atoms, 24 k-points, 6 steps) on 16 vCPUs (AMD EPYC), summing to 3.2 min.", "r²SCAN+U single point (36 atoms, 3×3×3 k-mesh, light settings): 86 s on 4 vCPUs (AMD EPYC).", "r²SCAN+U relaxation, with its SCF unconverged (36 atoms, 50 k-points): 97 s on 16 vCPUs (AMD EPYC).", "r²SCAN+U relaxation, 2 runs (36 atoms): 3.3 min (98 k-points, 2 steps) and 14 min (50 k-points, 11 steps) on 16 vCPUs (AMD EPYC).", "r²SCAN+U single point with band energies, 3 runs (36 atoms, spin-polarised): from 28 s (3×3×3 k-mesh, bands at 14 k-points) to 91 s (108 k-points, bands at 70 k-points) on 16 vCPUs (AMD EPYC), summing to 3.5 min.", "r²SCAN+U+SOC single point with band energies (36 atoms, 3×3×3 k-mesh, bands at 14 k-points): 63 s on 16 vCPUs (AMD EPYC).", "Together these used 12 vCPU-hours."]}}